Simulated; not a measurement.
{"formula": "Ba2AcPaN4", "space_group": "P2/m", "property": "optical response and colour of a metal", "method": {"name": "r²SCAN", "program": "dft", "known_error": "In our tests on 21 metals, its reflectance near 633 nm missed the measured one by 4 percentage points in the median, but by 19 to 28 in copper, TiN and AuAl₂, and in an earlier test by 38 in VN."}, "notes": ["The spectrum is that of independent particles, without local fields or spin–orbit coupling. The free electrons' damping isn't calculated, but taken as 0.1 eV. The transitions between bands are smeared by 0.1 eV, and their lifetimes, which would smooth peaks and dips, are left out.", "A reflectance is a flat surface's at normal incidence, and the colour is that of its mirror reflection in daylight. They and ε are means over polarisations. The film is free-standing and has that mean ε, and the sunlight is AM1.5G. The sphere is far smaller than the wavelength, and a value for a range is a mean over photon energy.", "Correlation, which makes the electrons of a narrow f band heavier, is left out, so the real plasma energies are probably lower. r²SCAN misplaces the f levels of Pa, so the transitions from or to them are unreliable.", "The remaining notes are on the crystal's structure and ground state.", "Few compounds of Pa have been made, so a missing competing phase is likelier than usual.", "DFT can miss strong correlation in the 5f bands of protactinium, so the real states at the Fermi level may be quite different."], "caution": "Some of these results are doubtful; see the notes after them.", "structure": {"cell": {"a": 6.609, "b": 3.792, "c": 6.828, "beta": 110.24}, "sites": [["Ba", "1a", 0, 0, 0], ["Ba", "1e", 0.5, 0.5, 0], ["Ac", "1f", 0, 0.5, 0.5], ["Pa", "1g", 0.5, 0, 0.5], ["N", "2m", 0.2832, 0, 0.6882], ["N", "2n", 0.2837, 0.5, 0.2994]], "relaxed_in": "r²SCAN", "starting_structure": "a calculated one from the Alexandria database"}, "values": {"unscreened_plasma_energy_of_free_electrons_eV": null, "polarisation_of_plasmon_and_onset": "none, as they are those of the mean ε", "lowest_plasmon_eV": null, "interband_onset_eV": 0.65, "reflectance_percent": {"450 nm": 25, "550 nm": 24, "633 nm": 23, "650 nm": 23}, "permittivity_at_633_nm": {"ε1": 7.4, "ε2": 2.5}, "interband_ε2": {"0.5 eV": 0.39, "0.75 eV": 1.4, "1 eV": 2.1, "1.25 eV": 2.3, "1.5 eV": 2.3, "2 eV": 2.5, "3 eV": 3.6, "5 eV": 5.4}, "colour_CIELAB": {"L*": 56, "a*": 0, "b*": -3, "C*": 3}, "sunlight_absorbed_by_an_opaque_piece_percent": 76, "daylight_through_a_10_nm_film_percent": 70, "width_of_hyperbolic_range_eV": 0.0, "absorption_of_a_small_sphere_in_water_um2_per_um3": {"400 to 700 nm": 6.0, "700 to 1350 nm": 2.5}, "mean_interband_ε2_from_800_to_2500_nm": 1.8}, "ground_state": {"method": "r²SCAN", "program": "dft", "energy_above_hull_meV_per_atom": 28, "magnetic_order": "none"}, "notes_on_the_results": {"notes": ["In this method it is a semimetal, whose few free carriers depend on how the Fermi level is smeared. Their plasma energy comes out about 0.6 eV (0.8 at 31° from a, 0.5 at 52° from c and 0.5 along b), which is too rough to count as a value, and the plasmon gets none either.", "Up to 8 eV, the mean ε₂ of the transitions between bands has a local peak of 6.1 at 4.2 eV. It first reaches 1 at 0.65 eV.", "The absorption of a small sphere of it in water has no strong, clear peak between 0.5 and 5 eV, but rises to 30 μm² per μm³ by 5 eV. The sphere's plasmon needs ε₁ near −3.5 and a small ε₂.", "The remaining notes are on the crystal's structure and ground state.", "The ground state's bands, in r²SCAN, touch or overlap only slightly, and that functional can close a real gap."]}, "run_times": {"this_property": ["r²SCAN single point with independent-particle optics (8 atoms, 384 k-points, 81 empty bands, k·p interpolation between the k-points): 16 min on 16 vCPUs (Intel Xeon)."]}}